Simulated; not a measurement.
{"property": "XPS core-level shifts at a defect", "host": "monoclinic HfO₂", "formula": "HfO2", "space_group": "P2_1/c", "defect": "Sn on a site of Hf next to Sr on a site of Hf", "symbol": "Sn_Hf–Sr_Hf(-2)", "charge": -2, "series": ["Core-level shifts of Sn in monoclinic HfO₂", "Core-level shifts of Sr in monoclinic HfO₂", "Core-level shifts of the host's atoms around a guest on a site of Hf next to Sr on a site of Hf in monoclinic HfO₂"], "method": "Every value is calculated by DFT, and not measured, in the plane-wave PAW program VASP 6.6.1. The cell has 144 sites, on a lattice from r²SCAN in our DFT code, with one mean-value k-point, a cutoff of 410 eV and the PAW files Hf_sv_GW, O, Sn_d and Sr_sv. The start is the lowest state of this charge in an earlier search of many sites, shapes and spins, in r²SCAN and HSE06. Its relaxation is in the meta-GGA r²SCAN, as a closed shell. That state's bonds, charges and core levels are used to choose at most three atoms, within 5.5 Å of the defect. On that structure, r²SCAN, the screened hybrid HSE06 and the GGA PBEsol give each one's binding energy as the difference of two total energies (ΔSCF), without and with a whole core hole. Its electron leaves the cell, the valence electrons relax, and the atoms and the other core electrons are held. The hole has no spin, and there is no spin–orbit coupling. Such an energy holds a constant of the PAW file, so only its shift is given, from a reference in the same supercell. Our own code aligns each cell with the perfect one by its far atoms' core levels, and takes out the potential of a charged defect's images, as Kumagai and Oba's point charges (Phys. Rev. B 89, 195205) in the crystal's calculated static permittivity. Bader charges are from critic2, with the smooth valence density summed in the whole density's basins, so they can differ from all-electron ones. The warm-ups start from neutral atoms' density, which in a charged cell draws a harmless warning from VASP's mixer (BRMIX).", "definitions": "A positive shift is to a higher binding energy. It's that between two peaks of one sample, with one Fermi level, in the limit of few defects. A defect that moves the Fermi level also moves all the peaks together, which isn't counted. A charged defect's own potential is counted, with no screening by free carriers or by a nearby defect of the other sign. The initial-state part is from the Kohn–Sham core level in the ground state, and the screening part is the rest, which is negative where the electrons screen the hole better than at the reference. The final state is the one that an SCF with a closed shell reached, and there are no satellites, widths or intensities. Few atoms lie beside a dilute defect, so a shift doesn't show that its peak could be seen. A small v is a vacancy.", "lab_check": "This method missed its lab check, whose mark was a mean miss of 25%. On 36 shifts of a host's atom with one or two known bonds changed, r²SCAN's mean miss was 0.63 eV, or 56% of the measured shifts' mean size (59% in HSE06 and 52% in PBEsol). Of the 34 that were measured at 0.3 eV or more, it gave 33 the right sign and 1 almost no shift, but it gave the smaller shift of Si–H in silicon the wrong sign. All are lines of O, C, Si, Ge or As, so no metal's line was checked, and none was measured at a lone defect in a bulk crystal. They are of the same bond at a surface, at an interface or in a film, where its strain, screening and charge differ. Our shift was too large in 13 of the 14 where our defect was charged (mostly O–H), and too small in 15 of the 22 where it was neutral. On 6 shifts between two forms of a guest, mostly in heavily doped or implanted samples, r²SCAN's mean miss was 2.55 eV (89%), with every sign right. Most of that miss is from two shifts in SiO₂ between forms of opposite charge, which it made about 2.5 times too large.", "known_error": "In our tests in r²SCAN, a cell about twice as large moved 35 shifts at 16 charged defects by a mean 0.02 eV (1.5% of their mean size) and at most 0.08, and 12 shifts at 6 neutral ones by a mean 0.04 eV (6%) and at most 0.15, at a deep defect in silicon. A cutoff of 600 eV with harder PAW files for the light elements moved 20 shifts by a mean 0.01 eV (0.7%). Like atoms' core levels in the perfect cells differ by up to 0.04 eV, and mostly by under 0.01, so a shift of under 0.1 eV means little. Searching 61 defects again, with three times the random moves, found a lower state at 7 of their 183 stable charges (4%).", "lines": [{"line": "Sn 3d", "atom": "Sn1", "which": "the defect's own Sn", "neighbours_in_r²SCAN": "6 O at 1.95 to 2.15 Å", "Bader_charge_in_r²SCAN_e": 2.54, "against": "the line of Sn_Hf(0) in the same crystal", "shift_eV": {"r²SCAN": -0.53, "HSE06": -0.55, "PBEsol": -0.49}, "agreement_between_methods": "The three methods agree on the sign. They span 0.06 eV, or 11% of their mean size.", "parts_in_r²SCAN_eV": {"initial_state": -0.57, "screening": 0.04}, "alignment_and_images_included_in_r²SCAN_eV": -0.4, "reference_sites_in_r²SCAN": [{"neighbours": "7 O at 2.04 to 2.39 Å", "Bader_charge_e": 2.56}]}, {"line": "Sr 3d", "atom": "Sr2", "which": "the defect's own Sr", "neighbours_in_r²SCAN": "7 O at 2.29 to 2.49 Å", "Bader_charge_in_r²SCAN_e": 1.58, "against": "the line of Sr_Hf(-2) in the same crystal", "shift_eV": {"r²SCAN": 0.11, "HSE06": 0.12, "PBEsol": 0.11}, "agreement_between_methods": "The three methods agree on the sign. They span 0.01 eV, or 9% of their mean size.", "parts_in_r²SCAN_eV": {"initial_state": 0.1, "screening": 0.01}, "alignment_and_images_included_in_r²SCAN_eV": 0.04, "reference_sites_in_r²SCAN": [{"neighbours": "7 O at 2.27 to 2.46 Å", "Bader_charge_e": 1.57}]}, {"line": "O 1s", "atom": "O3", "which": "the O whose bonds the defect changes most, or one of several such, which is on or near a site of its own, 2.0 Å from the nearest part of the defect", "neighbours_in_r²SCAN": "1 Sn at 1.95 Å, 1 Hf at 2.03 Å and 1 Sr at 2.30 Å", "Bader_charge_in_r²SCAN_e": -1.3, "against": "the line of O on the same kind of site in the perfect crystal", "shift_eV": {"r²SCAN": -0.83, "HSE06": -0.85, "PBEsol": -0.82}, "shift_from_the_mean_line_of_all_its_sites_eV": {"r²SCAN": -1.08, "HSE06": -1.11, "PBEsol": -1.05}, "agreement_between_methods": "The three methods agree on the sign. They span 0.03 eV, or 4% of their mean size.", "parts_in_r²SCAN_eV": {"initial_state": -0.85, "screening": 0.02}, "alignment_and_images_included_in_r²SCAN_eV": -0.38, "reference_sites_in_r²SCAN": [{"share": 0.5, "neighbours": "4 Hf at 2.14 to 2.25 Å", "Bader_charge_e": -1.35, "shift_from_the_mean_eV": 0.24}, {"is_this_atom's": true, "share": 0.5, "neighbours": "3 Hf at 2.04 to 2.14 Å", "Bader_charge_e": -1.29, "shift_from_the_mean_eV": -0.24}]}], "structure_in_r²SCAN": {"shape": "One Sn lies on a 7-fold site of Hf, with 6 O at 1.95 to 2.15 Å. One Sr lies on a 7-fold site of Hf, with 7 O at 2.29 to 2.49 Å. Those two atoms are 3.86 Å apart.", "largest_force_eV_per_Å": 0.03, "triplet_above_the_closed_shell_at_this_structure_and_k_point_eV": 4.52, "nearest_and_most_shifted_atoms": {"columns": "atom, x, y and z (Å from the defect's middle), Bader charge (e), and initial-state shift (eV; Hf 4f, O 1s, Sn 3d and Sr 3d) from its own site in the perfect crystal, or for one of the defect's own atoms from its reference", "rows": ["Sn1 -1.405 -1.299 0.249 +2.54 -0.57", "Sr2 1.405 1.299 -0.248 +1.58 +0.10", "O3 -0.585 0.221 -0.665 -1.30 -0.85", "O4 0.355 -2.286 0.463 -1.31 -0.15", "O5 -2.099 -2.568 -1.254 -1.34 -0.04", "O6 -0.642 -0.531 2.070 -1.31 -0.22", "O7 -2.497 -2.754 1.342 -1.34 +0.03", "O8 -2.985 -0.108 1.089 -1.35 -0.21", "O9 0.271 3.148 0.473 -1.28 -1.08", "O10 2.265 -0.223 1.293 -1.34 -0.79", "O11 0.640 2.091 -2.387 -1.29 -0.93", "O12 2.709 -0.284 -1.557 -1.34 -0.67", "O13 3.172 2.611 -1.392 -1.35 -0.83", "O14 2.700 2.548 1.467 -1.35 -0.80", "O15 -2.824 -0.008 -1.686 -1.32 -1.11", "Hf16 1.104 -1.616 2.357 +2.64 -0.44", "Hf17 -1.029 0.951 -2.505 +2.62 -0.73"]}, "references": {"Sn_Hf(0)": "One Sn lies on a 7-fold site of Hf, with 7 O at 2.04 to 2.39 Å.", "Sr_Hf(-2)": "One Sr lies on a 7-fold site of Hf, with 7 O at 2.27 to 2.46 Å."}, "primitive_cell_Å": ["5.1136 0.0000 -0.0068", "0.0000 5.1816 0.0000", "-0.8647 0.0000 5.2237"], "supercell_matrix": [[-1, 2, -1], [1, 2, 1], [2, -1, -1]], "nearest_image_Å": 12.4}, "run_times": ["r²SCAN relaxation in VASP, with core levels and a triplet's single point, 3 runs (144 atoms): 1,025 to 1,126 s each on 16 vCPUs (AMD EPYC, Intel Xeon).", "r²SCAN relaxation of the perfect cell in VASP, with core levels and Bader charges (144 atoms): 341 s on 16 vCPUs (AMD EPYC).", "r²SCAN single point in VASP, and its Bader charges in critic2, 4 runs (144 atoms): 220 to 277 s each on 16 vCPUs (AMD EPYC, Intel Xeon).", "r²SCAN single points without a core hole and with each, in VASP, from a semilocal warm-up, 4 runs (144 atoms): 500 to 955 s each on 16 vCPUs (AMD EPYC, Intel Xeon).", "HSE06 single point without a core hole, in VASP, from a semilocal warm-up, 4 runs (144 atoms): 1,096 to 1,899 s each on 16 vCPUs (Intel Xeon).", "HSE06 single point with a core hole, in VASP, from a semilocal warm-up, 7 runs (144 atoms): 1,254 to 1,822 s each on 16 vCPUs (AMD EPYC, Intel Xeon).", "PBEsol single points without a core hole and with each, in VASP, from a semilocal warm-up, 4 runs (144 atoms): 199 to 930 s each on 16 vCPUs (AMD EPYC).", "PBEsol single point without a core hole, in VASP, from a semilocal warm-up (144 atoms): 222 s on 16 vCPUs (AMD EPYC)."]}